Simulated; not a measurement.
{"subject": "Diffusion of S along the Σ11 (113)[1-10] symmetric tilt boundary of Al (fcc)", "series": ["Solutes and the host's own atoms diffusing along the Σ11 (113)[1-10] symmetric tilt boundary of Al (fcc), in which the moving element changes", "Diffusion of S along grain boundaries of Al (fcc), in which the boundary changes", "Diffusion of S along the Σ11 (113)[1-10] symmetric tilt boundary of metals, in which the host changes"], "method": "Plane-wave PAW r²SCAN, at a cutoff of 330 eV, with no spin–orbit coupling, zero-point energy, tunnelling or entropy. The periodic cell has 154 sites and one defect, 9.4 Å from its images. Its size is fixed, as are the atoms at its second boundary, 13.4 Å away. The perfect crystal's cell has 108 sites, and meshes that are about as dense. A learned potential proposed the defect's forms and the hops between them, some of several atoms at once, within about 4.5 Å of the boundary. An optimiser of ours then relaxed on r²SCAN's forces the forms that might be lowest, and the forms and saddles of the lowest routes, aiming at 0.03 eV/Å, on 4 k-points and with a Gaussian smearing of 0.25 eV. Those runs had no spin. It passed by those of the host's hops that the potential, corrected by the case's DFT results, put about 0.3 eV or more under their route's top. Hops in which atoms pass from site to site in a ring round the cell were left out. Each relaxed hop was traced from end to end, in steps that move no atom by more than about 1 Å, so a short one may have no points but its ends and its top. No frequencies were calculated. Each energy is a single point on 24 k-points, with a search for lower electronic states, extrapolated from a smearing of 0.15 eV. There the program solves a few k-points and interpolates to the rest, and the search's trials take a coarser mesh. The other methods are such single points on r²SCAN's deciding structures, on 24 k-points, scaled to their own volume of Al: PBEsol (300 eV, lengths × 1.0048) and RPBE (300 eV, lengths × 1.0177). Lengths, charges and moments are r²SCAN's. A route is a chain of hops that carries S on without end, at least partly along the named direction, and its migration barrier is its highest point over that defect's lowest form. A guest and its vacancy or extra atom travel together, within about half the cell's width, so routes on which they part are left out. Each activation energy counts from the lowest state in its own cell, so where the boundary binds the mover it can have a higher one than the crystal and still carry more. An activation energy adds the cost of forming that defect from the lowest state of S in the same cell, with the host's atoms taken from or given to the perfect crystal.", "known_errors": "In random cases without a gap, a second search, twice as hard and on another potential, changed the easiest direction's value by 0.03 eV on average (2% of the mean value), and by over 0.1 eV in 4 of 32, and the other direction's by 0.02 eV on average (1% of the mean value), and by over 0.1 eV in 3 of 32. In tests, mostly of metals' grain boundaries, a new search in a cell of about twice the area changed the easiest direction's value by 0.15 eV on average (8% of the mean value), and by over 0.1 eV in 7 of 12, and the other direction's by 0.13 eV on average (6% of the mean value), and by over 0.1 eV in 3 of 11. One ordered boundary or interface at 0 K isn't a real one, which is more disordered and has many routes.", "lab_check": "This sort missed its lab check, of activation energies in metals. Differences between guests in one metal were off by 0.41 eV, or 148% of their measured size. Differences between metals' self-diffusion were off by 0.50 eV, or 54% of their measured size. Most guests' measurements are of the triple product, which includes segregation, and were compared with the route's top over the guest in the perfect crystal. The median of three of our higher-energy boundaries stood for a polycrystal. Each was taken in its easiest direction, though a real polycrystal needs the harder ones too.", "clean_boundary": {"method": "r²SCAN", "crystal": "fcc", "sigma": 11, "disorientation_deg": 50.48, "energy_J_m2": 0.238, "excess_volume_A": 0.19, "work_of_separation_J_m2": 1.95, "roomiest_hole_radius_A": 2.15, "roomiest_hole_radius_in_the_bulk_A": 2.0, "repeat_in_coincidence_cells": 1, "found_by": "A search of 2,033 trials on interatomic potentials, ranked by the learned PET-MAD, varied the grains' slide, the boundary's number of atoms and its repeat, at the crystal's composition. r²SCAN relaxed the lowest candidates, and this is the lowest of those that ended soundly, or the simplest that ties with it."}, "in_the_perfect_crystal": [{"defect": "S on a site", "searched": {"PET-MAD": {"starts": 5, "forms": 1}, "r²SCAN": {"forms": 1}}, "forms": [{"form": "A", "S": {"neighbours_A": {"Al": [2.37, 2.38, 2.39]}, "next_atom_beyond_those_A": 2.93, "Voronoi_volume_A3": 16.3, "from_the_nearest_Al_site_A": 0.74}, "over_the_lowest_form_eV": {"r²SCAN": 0.0}}], "lowest_form_over_the_lowest_state_of_S_here_eV": {"r²SCAN": 0.0, "PBEsol": 0.0, "RPBE": 0.0}}, {"defect": "S in place of Al, with one Al vacancy", "searched": {"PET-MAD": {"starts": 20, "forms": 7, "paths": 142}, "r²SCAN": {"forms": 3, "paths": 7}}, "forms": [{"form": "A", "S": {"neighbours_A": {"Al": [2.46, 2.46, 2.46, 2.47]}, "next_atom_beyond_those_A": 3.09, "Voronoi_volume_A3": 19.3, "from_the_nearest_Al_site_A": 1.18}, "emptiest_Al_site_before_it_was_emptied": {"neighbours_A": {"Al": [2.82, 2.82, 2.82, 2.82, 2.82, 2.82, 2.82, 2.82, 2.82, 2.82, 2.82, 2.82]}, "next_atom_beyond_those_A": 3.99, "Voronoi_volume_A3": 15.9}, "nearest_atom_to_that_site_now_A": 1.64, "S_to_that_A": 1.64, "over_the_lowest_form_eV": {"r²SCAN": 0.0}}, {"form": "B", "S": {"neighbours_A": {"Al": [2.36, 2.37, 2.42]}, "next_atom_beyond_those_A": 2.95, "Voronoi_volume_A3": 16.4, "from_the_nearest_Al_site_A": 0.76}, "emptiest_Al_site_before_it_was_emptied": {"neighbours_A": {"Al": [2.82, 2.82, 2.82, 2.82, 2.82, 2.82, 2.82, 2.82, 2.82, 2.82, 2.82, 2.82]}, "next_atom_beyond_those_A": 3.99, "Voronoi_volume_A3": 15.9}, "nearest_atom_to_that_site_now_A": 2.62, "S_to_that_A": 4.6, "over_the_lowest_form_eV": {"r²SCAN": 0.53}}], "lowest_form_over_the_lowest_state_of_S_here_eV": {"r²SCAN": 0.16, "PBEsol": 0.33, "RPBE": 0.19}, "main_hops": [{"hop": 1, "between_forms": ["A", "B"], "atoms_that_move_A": [["Al", 2.59], ["S", 1.12]], "S_at_the_top": {"neighbours_A": {"Al": [2.41, 2.43, 2.46, 2.49, 2.65]}, "next_atom_beyond_those_A": 3.15, "Voronoi_volume_A3": 17.6}, "top_over_its_two_ends_eV": {"r²SCAN": [0.74, 0.22]}, "top_over_the_lowest_form_eV": {"r²SCAN": 0.74}}], "lowest_route_in_any_direction": {"hops_in_a_repeat": 10, "repeat_A": 2.83, "highest_hop": 1, "migration_barrier_eV": {"r²SCAN": 0.74, "PBEsol": 0.6, "RPBE": 0.56}}}, {"defect": "S as an interstitial, or on a site beside an interstitial Al atom", "searched": {"PET-MAD": {"starts": 63, "forms": 5, "paths": 233}, "r²SCAN": {"forms": 1, "paths": 5, "further_tops_looked_at": 6}}, "forms": [{"form": "A", "S": {"neighbours_A": {"Al": [2.2, 2.2, 2.2, 2.2]}, "next_atom_beyond_those_A": 3.33, "Voronoi_volume_A3": 14.2, "from_the_nearest_Al_site_A": 1.73}, "over_the_lowest_form_eV": {"r²SCAN": 0.0}}], "lowest_form_over_the_lowest_state_of_S_here_eV": {"r²SCAN": 1.22, "PBEsol": 1.06, "RPBE": 0.97}, "main_hops": [{"hop": 1, "between_forms": ["A", "A"], "atoms_that_move_A": [["S", 1.99]], "S_at_the_top": {"neighbours_A": {"Al": [2.19, 2.2, 2.37, 2.38]}, "next_atom_beyond_those_A": 2.73, "Voronoi_volume_A3": 13.3}, "top_over_its_two_ends_eV": {"r²SCAN": [0.37, 0.37]}, "top_over_the_lowest_form_eV": {"r²SCAN": 0.37}}], "lowest_route_in_any_direction": {"hops_in_a_repeat": 2, "repeat_A": 2.83, "highest_hop": 1, "migration_barrier_eV": {"r²SCAN": 0.37, "PBEsol": 0.28, "RPBE": 0.31}}}], "at_the_boundary": [{"defect": "S on a site", "searched": {"PET-MAD": {"starts": 20, "forms": 5}, "r²SCAN": {"forms": 2}}, "forms": [{"form": "A", "S": {"height_A": 1.09, "neighbours_A": {"Al": [2.32, 2.43, 2.44, 2.52]}, "next_atom_beyond_those_A": 2.97, "Voronoi_volume_A3": 17.1, "from_the_nearest_Al_site_A": 0.87}, "over_the_lowest_form_eV": {"r²SCAN": 0.0}}], "lowest_form_over_the_lowest_state_of_S_here_eV": {"r²SCAN": 0.0, "PBEsol": 0.0, "RPBE": 0.0}}, {"defect": "S in place of Al, with one Al vacancy", "searched": {"PET-MAD": {"starts": 103, "forms": 87, "paths": 800}, "r²SCAN": {"forms": 12, "paths": 18, "further_tops_looked_at": 15}}, "forms": [{"form": "A", "S": {"height_A": 0.69, "neighbours_A": {"Al": [2.35, 2.37, 2.42]}, "next_atom_beyond_those_A": 3.02, "Voronoi_volume_A3": 20.0, "from_the_nearest_Al_site_A": 1.13}, "emptiest_Al_site_before_it_was_emptied": {"height_A": 1.34, "neighbours_A": {"Al": [2.67, 2.79, 2.8, 2.8, 2.8, 2.8, 2.82, 2.82, 2.87, 2.9, 2.9]}, "next_atom_beyond_those_A": 3.89, "Voronoi_volume_A3": 16.5}, "nearest_atom_to_that_site_now_A": 1.76, "S_to_that_A": 1.76, "over_the_lowest_form_eV": {"r²SCAN": 0.0}}, {"form": "B", "S": {"height_A": 0.47, "neighbours_A": {"Al": [2.29, 2.29, 2.48]}, "next_atom_beyond_those_A": 3.14, "Voronoi_volume_A3": 21.3, "from_the_nearest_Al_site_A": 1.26}, "emptiest_Al_site_before_it_was_emptied": {"height_A": 1.34, "neighbours_A": {"Al": [2.67, 2.79, 2.8, 2.8, 2.8, 2.8, 2.82, 2.82, 2.87, 2.9, 2.9]}, "next_atom_beyond_those_A": 3.89, "Voronoi_volume_A3": 16.5}, "nearest_atom_to_that_site_now_A": 2.02, "S_to_that_A": 2.02, "over_the_lowest_form_eV": {"r²SCAN": 0.01}}, {"form": "C", "S": {"height_A": 1.18, "neighbours_A": {"Al": [2.31, 2.46, 2.48, 2.49]}, "next_atom_beyond_those_A": 3.09, "Voronoi_volume_A3": 19.2, "from_the_nearest_Al_site_A": 1.0}, "emptiest_Al_site_before_it_was_emptied": {"height_A": 2.47, "neighbours_A": {"Al": [2.79, 2.8, 2.8, 2.82, 2.82, 2.84, 2.84, 2.84, 2.84, 2.85, 2.87, 2.87]}, "next_atom_beyond_those_A": 3.97, "Voronoi_volume_A3": 16.1}, "nearest_atom_to_that_site_now_A": 2.06, "S_to_that_A": 2.06, "over_the_lowest_form_eV": {"r²SCAN": 0.02}}, {"form": "D", "S": {"height_A": 0.0, "neighbours_A": {"Al": [2.37, 2.39, 2.4, 2.66]}, "next_atom_beyond_those_A": 3.16, "Voronoi_volume_A3": 20.2, "from_the_nearest_Al_site_A": 1.58}, "emptiest_Al_site_before_it_was_emptied": {"height_A": 1.34, "neighbours_A": {"Al": [2.67, 2.79, 2.8, 2.8, 2.8, 2.8, 2.82, 2.82, 2.87, 2.9, 2.9]}, "next_atom_beyond_those_A": 3.89, "Voronoi_volume_A3": 16.5}, "nearest_atom_to_that_site_now_A": 1.59, "S_to_that_A": 1.59, "over_the_lowest_form_eV": {"r²SCAN": 0.1}}, {"form": "E", "S": {"height_A": 0.45, "neighbours_A": {"Al": [2.31, 2.35, 2.47, 2.72]}, "next_atom_beyond_those_A": 3.23, "Voronoi_volume_A3": 20.3, "from_the_nearest_Al_site_A": 1.33}, "emptiest_Al_site_before_it_was_emptied": {"height_A": 1.34, "neighbours_A": {"Al": [2.67, 2.79, 2.8, 2.8, 2.8, 2.8, 2.82, 2.82, 2.87, 2.9, 2.9]}, "next_atom_beyond_those_A": 3.89, "Voronoi_volume_A3": 16.5}, "nearest_atom_to_that_site_now_A": 1.63, "S_to_that_A": 1.63, "over_the_lowest_form_eV": {"r²SCAN": 0.17}}, {"form": "F", "S": {"height_A": 0.94, "neighbours_A": {"Al": [2.37, 2.44, 2.52, 2.58]}, "next_atom_beyond_those_A": 3.21, "Voronoi_volume_A3": 20.0, "from_the_nearest_Al_site_A": 1.1}, "emptiest_Al_site_before_it_was_emptied": {"height_A": 2.47, "neighbours_A": {"Al": [2.79, 2.8, 2.8, 2.82, 2.82, 2.84, 2.84, 2.84, 2.84, 2.85, 2.87, 2.87]}, "next_atom_beyond_those_A": 3.97, "Voronoi_volume_A3": 16.1}, "nearest_atom_to_that_site_now_A": 1.8, "S_to_that_A": 1.8, "over_the_lowest_form_eV": {"r²SCAN": 0.28}}, {"form": "G", "S": {"height_A": 0.61, "neighbours_A": {"Al": [2.28, 2.34, 2.36]}, "next_atom_beyond_those_A": 2.98, "Voronoi_volume_A3": 18.1, "from_the_nearest_Al_site_A": 1.09, "Bader_charge_e": -1.77}, "emptiest_Al_site_before_it_was_emptied": {"height_A": 1.34, "neighbours_A": {"Al": [2.67, 2.79, 2.8, 2.8, 2.8, 2.8, 2.82, 2.82, 2.87, 2.9, 2.9]}, "next_atom_beyond_those_A": 3.89, "Voronoi_volume_A3": 16.5}, "nearest_atom_to_that_site_now_A": 2.56, "S_to_that_A": 2.81, "over_the_lowest_form_eV": {"r²SCAN": 0.42}}, {"form": "H", "S": {"height_A": 1.09, "neighbours_A": {"Al": [2.33, 2.42, 2.43, 2.5]}, "next_atom_beyond_those_A": 2.97, "Voronoi_volume_A3": 17.0, "from_the_nearest_Al_site_A": 0.87}, "emptiest_Al_site_before_it_was_emptied": {"height_A": 1.34, "neighbours_A": {"Al": [2.67, 2.79, 2.8, 2.8, 2.8, 2.8, 2.82, 2.82, 2.87, 2.9, 2.9]}, "next_atom_beyond_those_A": 3.89, "Voronoi_volume_A3": 16.5}, "nearest_atom_to_that_site_now_A": 2.46, "S_to_that_A": 3.83, "over_the_lowest_form_eV": {"r²SCAN": 0.58}}], "lowest_form_over_the_lowest_state_of_S_here_eV": {"r²SCAN": 0.2, "PBEsol": 0.34, "RPBE": 0.2}, "main_hops": [{"hop": 1, "between_forms": ["H", "G"], "atoms_that_move_A": [["S", 1.38]], "S_at_the_top": {"height_A": 1.09, "neighbours_A": {"Al": [2.33, 2.42, 2.43, 2.5]}, "next_atom_beyond_those_A": 2.97, "Voronoi_volume_A3": 17.0}, "top": "Its higher end, as no barrier was found between the two.", "top_over_its_two_ends_eV": {"r²SCAN": [0.0, 0.16]}, "top_over_the_lowest_form_eV": {"r²SCAN": 0.58}}, {"hop": 2, "between_forms": ["G", "D"], "atoms_that_move_A": [["Al", 2.91]], "Al_at_the_top": {"height_A": 1.06, "neighbours_A": {"S": [2.47], "Al": [2.64, 2.67, 2.73, 2.91, 2.92, 3.05]}, "next_atom_beyond_those_A": 3.32, "Voronoi_volume_A3": 19.2}, "top_over_its_two_ends_eV": {"r²SCAN": [0.29, 0.61]}, "top_over_the_lowest_form_eV": {"r²SCAN": 0.71}}, {"hop": 3, "between_forms": ["E", "F"], "atoms_that_move_A": [["Al", 2.7], ["S", 1.36]], "S_at_the_top": {"height_A": 0.66, "neighbours_A": {"Al": [2.3, 2.33, 2.37]}, "next_atom_beyond_those_A": 2.86, "Voronoi_volume_A3": 17.6}, "top_over_its_two_ends_eV": {"r²SCAN": [0.71, 0.6]}, "top_over_the_lowest_form_eV": {"r²SCAN": 0.88}}, {"hop": 4, "between_forms": ["E", "B"], "atoms_that_move_A": [["Al", 3.27]], "Al_at_the_top": {"height_A": 0.99, "neighbours_A": {"S": [2.25], "Al": [2.5, 2.55, 2.78, 2.78]}, "next_atom_beyond_those_A": 3.11, "Voronoi_volume_A3": 19.7}, "top_over_its_two_ends_eV": {"r²SCAN": [0.74, 0.89]}, "top_over_the_lowest_form_eV": {"r²SCAN": 0.91}}], "lowest_route_along_[1-10]": {"hops_in_a_repeat": 5, "repeat_A": {"[1-10]": 2.82, "[33-2]": 0.0}, "highest_hop": 2, "migration_barrier_eV": {"r²SCAN": 0.71, "PBEsol": 0.51, "RPBE": 0.55}}, "lowest_route_along_[33-2]": {"hops_in_a_repeat": 6, "repeat_A": {"[1-10]": 1.41, "[33-2]": 4.68}, "highest_hop": 4, "migration_barrier_eV": {"r²SCAN": 0.91, "PBEsol": 0.87, "RPBE": 0.77}}}, {"defect": "S as an interstitial, or on a site beside an interstitial Al atom", "searched": {"PET-MAD": {"starts": 119, "forms": 27, "paths": 346}, "r²SCAN": {"forms": 5, "paths": 6, "further_tops_looked_at": 19}}, "forms": [{"form": "A", "S": {"height_A": 0.01, "neighbours_A": {"Al": [2.3, 2.3, 2.32, 2.33, 2.82, 2.85]}, "next_atom_beyond_those_A": 3.52, "Voronoi_volume_A3": 15.3, "from_the_nearest_Al_site_A": 1.53}, "over_the_lowest_form_eV": {"r²SCAN": 0.0}}, {"form": "B", "S": {"height_A": 0.0, "neighbours_A": {"Al": [2.27, 2.31, 2.31, 2.32, 2.32]}, "next_atom_beyond_those_A": 3.3, "Voronoi_volume_A3": 14.1, "from_the_nearest_Al_site_A": 1.73, "Bader_charge_e": -2.2}, "over_the_lowest_form_eV": {"r²SCAN": 0.3}}, {"form": "C", "S": {"height_A": 0.01, "neighbours_A": {"Al": [2.27, 2.31, 2.33, 2.37, 2.38]}, "next_atom_beyond_those_A": 3.14, "Voronoi_volume_A3": 14.5, "from_the_nearest_Al_site_A": 1.37}, "host_atoms_well_off_their_sites": 1, "over_the_lowest_form_eV": {"r²SCAN": 0.35}}], "lowest_form_over_the_lowest_state_of_S_here_eV": {"r²SCAN": 0.74, "PBEsol": 0.67, "RPBE": 0.61}, "main_hops": [{"hop": 1, "between_forms": ["C", "C"], "atoms_that_move_A": [["Al", 1.31]], "Al_at_the_top": {"height_A": 0.01, "neighbours_A": {"S": [2.27], "Al": [2.53, 2.54, 2.57, 2.71, 2.73]}, "next_atom_beyond_those_A": 3.03, "Voronoi_volume_A3": 15.6}, "top": "Its higher end, as no barrier was found between the two.", "top_over_its_two_ends_eV": {"r²SCAN": [0.0, 0.0]}, "top_over_the_lowest_form_eV": {"r²SCAN": 0.35}}, {"hop": 2, "between_forms": ["A", "C"], "atoms_that_move_A": [["S", 1.66], ["Al", 1.31]], "S_at_the_top": {"height_A": 0.01, "neighbours_A": {"Al": [2.28, 2.29, 2.29, 2.6, 2.62, 2.76]}, "next_atom_beyond_those_A": 3.14, "Voronoi_volume_A3": 14.7}, "top_over_its_two_ends_eV": {"r²SCAN": [0.37, 0.02]}, "top_over_the_lowest_form_eV": {"r²SCAN": 0.37}}, {"hop": 3, "between_forms": ["B", "A"], "atoms_that_move_A": [["S", 3.56]], "S_at_the_top": {"height_A": 0.86, "neighbours_A": {"Al": [2.21, 2.22, 2.24, 2.64, 2.65, 2.71]}, "next_atom_beyond_those_A": 3.26, "Voronoi_volume_A3": 14.2}, "top_over_its_two_ends_eV": {"r²SCAN": [0.38, 0.68]}, "top_over_the_lowest_form_eV": {"r²SCAN": 0.68}}], "lowest_route_along_[1-10]": {"hops_in_a_repeat": 3, "repeat_A": {"[1-10]": 2.82, "[33-2]": 0.0}, "highest_hop": 2, "migration_barrier_eV": {"r²SCAN": 0.37, "PBEsol": 0.28, "RPBE": 0.31}}, "lowest_route_along_[33-2]": {"hops_in_a_repeat": 2, "repeat_A": {"[1-10]": 1.41, "[33-2]": 4.68}, "highest_hop": 3, "migration_barrier_eV": {"r²SCAN": 0.68, "PBEsol": 0.49, "RPBE": 0.52}}}], "result": {"in the perfect crystal": {"carried_in_r²SCAN_by": "S in place of Al, with one Al vacancy", "activation_energy_eV": {"r²SCAN": 0.9, "PBEsol": 0.93, "RPBE": 0.76}}, "along [1-10]": {"carried_in_r²SCAN_by": "S in place of Al, with one Al vacancy", "activation_energy_eV": {"r²SCAN": 0.9, "PBEsol": 0.85, "RPBE": 0.75}}, "along [33-2]": {"carried_in_r²SCAN_by": "S in place of Al, with one Al vacancy", "activation_energy_eV": {"r²SCAN": 1.1, "PBEsol": 1.15, "RPBE": 0.98}}, "segregation_energy_eV_negative_if_bound": {"r²SCAN": -0.63, "PBEsol": -0.43, "RPBE": -0.44}, "easiest_top_over_the_lowest_state_in_the_perfect_crystal_eV": {"r²SCAN": 0.28, "PBEsol": 0.43, "RPBE": 0.31}, "easiest_direction_less_the_perfect_crystal_eV": {"r²SCAN": 0.0, "PBEsol": -0.08, "RPBE": 0.0}, "agreement": "In PBEsol the activation energy is lower along the boundary. In r²SCAN and RPBE the difference is within 0.05 eV of zero. They span 0.08 eV, or 100% of the largest.", "with_the_segregation_energy_counted": {"about": "That difference plus the segregation energy is the change in the activation energy of the flux of S, while it's dilute and in equilibrium with the perfect crystal. A strongly bound one soon fills its sites, and then gains less.", "easiest_direction_less_the_perfect_crystal_eV": {"r²SCAN": -0.63, "PBEsol": -0.51, "RPBE": -0.45}, "agreement": "The methods agree on the sign. In r²SCAN, PBEsol and RPBE that flux has a lower activation energy along the boundary. They span 0.18 eV, or 29% of the largest."}, "log10_rates": {"about": "The common logarithm of (kT/h) exp(−E/kT), per second, with that activation energy as E. The prefactor is assumed, and entropies and correlation are left out, so it may be off by a few powers of ten.", "at_100_C": {"easiest direction": {"r²SCAN": 0.7, "PBEsol": 1.4, "RPBE": 2.8, "spread": 2.1}, "perfect crystal": {"r²SCAN": 0.7, "PBEsol": 0.3, "RPBE": 2.6, "spread": 2.3}}, "at_400_C": {"easiest direction": {"r²SCAN": 6.4, "PBEsol": 6.8, "RPBE": 7.5, "spread": 1.1}, "perfect crystal": {"r²SCAN": 6.4, "PBEsol": 6.2, "RPBE": 7.5, "spread": 1.3}}}}, "structures": {"of": "S in place of Al, with one Al vacancy, at the boundary, relaxed in r²SCAN", "cell_A": [[9.8863, 4.6841, 0.0], [0.0, 9.3683, 0.0], [0.0, 0.0, 26.8784]], "boundary_at_z_A": 13.44, "symbols": "Al Al Al Al Al Al Al Al Al Al Al Al Al Al Al Al Al Al Al Al Al Al Al Al Al Al Al Al Al Al Al Al Al Al Al Al Al Al Al Al Al Al Al Al Al Al Al Al Al Al Al Al Al Al Al Al Al Al Al Al Al Al Al Al Al Al Al Al Al Al Al Al Al Al Al Al Al Al Al Al Al Al Al Al Al Al Al Al Al Al Al Al Al Al Al Al Al Al Al Al Al Al Al Al Al Al Al Al Al Al Al Al Al Al Al Al Al Al Al Al Al Al Al Al Al Al Al Al Al Al Al Al Al Al Al Al Al Al Al Al Al Al Al Al Al Al Al Al Al Al Al Al S", "lowest_form_A": [[2.12, 2.37, 0.0], [0.71, 0.22, 1.34], [0.71, 0.22, 25.54], [3.53, 7.05, 0.0], [2.12, 4.9, 1.34], [2.12, 4.9, 25.54], [4.94, 11.73, 0.0], [3.53, 9.59, 1.34], [3.53, 9.59, 25.54], [6.36, 7.05, 0.0], [4.94, 4.9, 1.34], [4.94, 4.9, 25.54], [7.77, 11.73, 0.0], [6.36, 9.59, 1.34], [6.36, 9.59, 25.54], [9.18, 7.05, 0.0], [7.77, 4.9, 1.34], [7.77, 4.9, 25.54], [10.59, 11.73, 0.0], [9.18, 9.59, 1.34], [9.18, 9.59, 25.54], [3.53, 2.77, 2.47], [2.12, 0.64, 3.72], [2.12, 3.19, 4.9], [0.71, 1.06, 6.13], [3.54, 3.62, 7.33], [2.12, 1.47, 8.57], [2.13, 4.03, 9.77], [0.71, 1.9, 10.98], [2.13, 2.33, 13.44], [3.55, 4.51, 14.57], [0.72, 1.92, 15.88], [2.15, 4.04, 17.12], [2.13, 1.49, 18.32], [3.54, 3.62, 19.55], [0.71, 1.07, 20.75], [2.12, 3.2, 21.97], [2.12, 0.64, 23.15], [3.53, 2.77, 24.41], [4.94, 7.45, 2.47], [3.53, 5.32, 3.72], [3.53, 7.87, 4.91], [2.12, 5.74, 6.13], [4.94, 8.28, 7.33], [3.53, 6.16, 8.58], [3.53, 8.7, 9.78], [2.08, 6.56, 10.96], [4.95, 9.17, 12.1], [4.96, 9.14, 14.76], [2.14, 6.6, 15.91], [3.54, 8.73, 17.13], [3.54, 6.18, 18.34], [4.95, 8.31, 19.56], [2.12, 5.75, 20.75], [3.54, 7.88, 21.98], [3.53, 5.33, 23.16], [4.94, 7.45, 24.41], [6.36, 12.14, 2.47], [4.94, 10.01, 3.72], [4.94, 12.56, 4.91], [3.53, 10.42, 6.14], [6.34, 12.98, 7.33], [4.94, 10.84, 8.57], [4.94, 13.39, 9.77], [3.54, 11.34, 11.01], [6.36, 13.8, 12.1], [4.96, 11.7, 13.44], [6.35, 13.83, 14.75], [3.54, 11.3, 15.9], [4.94, 13.4, 17.12], [4.96, 10.86, 18.33], [6.36, 12.99, 19.55], [3.54, 10.44, 20.74], [4.95, 12.56, 21.98], [4.94, 10.01, 23.16], [6.36, 12.14, 24.41], [7.77, 7.45, 2.47], [6.35, 5.33, 3.72], [6.35, 7.88, 4.9], [4.94, 5.74, 6.13], [7.77, 8.3, 7.31], [6.37, 6.16, 8.52], [6.36, 8.71, 9.72], [5.0, 6.55, 10.95], [7.79, 9.14, 12.1], [6.35, 7.04, 13.45], [7.81, 9.16, 14.77], [4.94, 6.6, 15.91], [6.37, 8.73, 17.15], [6.36, 6.18, 18.32], [7.78, 8.3, 19.56], [4.95, 5.75, 20.75], [6.36, 7.88, 21.97], [6.36, 5.33, 23.16], [7.77, 7.45, 24.41], [9.18, 12.13, 2.47], [7.77, 10.01, 3.72], [7.77, 12.56, 4.9], [6.36, 10.43, 6.13], [9.18, 12.98, 7.31], [7.76, 10.84, 8.54], [7.78, 13.39, 9.71], [6.35, 11.27, 10.98], [9.15, 13.83, 12.1], [7.8, 11.67, 13.44], [9.17, 13.84, 14.77], [6.36, 11.28, 15.88], [7.77, 13.41, 17.15], [7.78, 10.86, 18.33], [9.19, 12.99, 19.55], [6.36, 10.44, 20.75], [7.77, 12.56, 21.98], [7.77, 10.01, 23.16], [9.18, 12.14, 24.41], [10.59, 7.45, 2.47], [9.18, 5.33, 3.72], [9.18, 7.87, 4.9], [7.77, 5.74, 6.12], [10.61, 8.29, 7.33], [9.19, 6.16, 8.54], [9.17, 8.71, 9.71], [7.77, 6.59, 10.98], [10.58, 9.12, 12.1], [9.17, 6.99, 13.43], [10.63, 9.15, 14.75], [7.79, 6.61, 15.91], [9.2, 8.73, 17.14], [9.19, 6.18, 18.33], [10.61, 8.3, 19.55], [7.77, 5.76, 20.74], [9.18, 7.88, 21.97], [9.18, 5.33, 23.15], [10.6, 7.45, 24.41], [12.0, 12.14, 2.47], [10.59, 10.01, 3.72], [10.6, 12.56, 4.9], [9.18, 10.43, 6.12], [12.01, 12.97, 7.33], [10.58, 10.85, 8.52], [10.58, 13.39, 9.72], [9.18, 11.28, 10.97], [11.99, 13.86, 12.1], [10.62, 11.73, 13.45], [12.02, 13.82, 14.75], [9.19, 11.29, 15.9], [10.61, 13.42, 17.15], [10.61, 10.86, 18.32], [12.02, 12.99, 19.56], [9.19, 10.44, 20.74], [10.6, 12.56, 21.98], [10.59, 10.01, 23.16], [12.01, 12.14, 24.41], [3.56, 6.1, 12.75]], "top_of_the_easiest_route_A": [[2.12, 2.37, 0.0], [0.71, 0.22, 1.34], [0.71, 0.22, 25.54], [3.53, 7.05, 0.0], [2.12, 4.9, 1.34], [2.12, 4.9, 25.54], [4.94, 11.73, 0.0], [3.53, 9.59, 1.34], [3.53, 9.59, 25.54], [6.36, 7.05, 0.0], [4.94, 4.9, 1.34], [4.94, 4.9, 25.54], [7.77, 11.73, 0.0], [6.36, 9.59, 1.34], [6.36, 9.59, 25.54], [9.18, 7.05, 0.0], [7.77, 4.9, 1.34], [7.77, 4.9, 25.54], [10.59, 11.73, 0.0], [9.18, 9.59, 1.34], [9.18, 9.59, 25.54], [3.53, 2.76, 2.47], [2.11, 0.64, 3.72], [2.11, 3.18, 4.9], [0.7, 1.04, 6.13], [3.53, 3.58, 7.32], [2.11, 1.44, 8.54], [2.11, 3.98, 9.71], [0.7, 1.89, 10.99], [2.14, 2.3, 13.43], [4.42, 4.46, 14.5], [0.72, 1.97, 15.9], [2.17, 4.09, 17.1], [2.15, 1.53, 18.31], [3.55, 3.65, 19.55], [0.72, 1.09, 20.74], [2.13, 3.22, 21.97], [2.12, 0.66, 23.15], [3.54, 2.77, 24.41], [4.94, 7.45, 2.47], [3.53, 5.31, 3.72], [3.53, 7.86, 4.91], [2.11, 5.72, 6.14], [4.93, 8.26, 7.34], [3.52, 6.12, 8.59], [3.53, 8.67, 9.76], [2.02, 6.62, 10.91], [4.95, 9.04, 12.11], [3.53, 7.24, 13.62], [5.0, 9.22, 14.82], [2.15, 6.6, 15.9], [3.55, 8.78, 17.14], [3.56, 6.21, 18.34], [4.97, 8.33, 19.55], [2.13, 5.77, 20.75], [3.54, 7.89, 21.97], [3.54, 5.34, 23.16], [4.95, 7.46, 24.41], [6.35, 12.14, 2.47], [4.93, 10.0, 3.72], [4.94, 12.55, 4.9], [3.52, 10.4, 6.13], [6.34, 12.95, 7.34], [4.93, 10.81, 8.55], [4.94, 13.34, 9.77], [3.52, 11.25, 10.98], [6.38, 13.74, 12.33], [4.99, 11.51, 13.36], [3.56, 11.41, 15.86], [4.99, 13.46, 17.14], [4.97, 10.89, 18.31], [6.37, 13.02, 19.56], [3.55, 10.46, 20.74], [4.96, 12.58, 21.97], [4.95, 10.02, 23.16], [6.36, 12.14, 24.41], [7.76, 7.45, 2.47], [6.35, 5.32, 3.72], [6.34, 7.86, 4.9], [4.94, 5.72, 6.14], [7.76, 8.27, 7.32], [6.36, 6.13, 8.55], [6.35, 8.67, 9.73], [4.98, 6.51, 10.99], [7.77, 9.08, 12.11], [6.37, 6.96, 13.5], [7.83, 9.15, 14.78], [4.98, 6.64, 15.94], [6.4, 8.79, 17.15], [6.39, 6.22, 18.34], [7.8, 8.33, 19.57], [4.96, 5.77, 20.75], [6.36, 7.89, 21.98], [6.36, 5.34, 23.16], [7.77, 7.46, 24.41], [9.18, 12.13, 2.47], [7.76, 10.0, 3.71], [7.76, 12.54, 4.9], [6.35, 10.41, 6.13], [9.16, 12.96, 7.32], [7.75, 10.82, 8.54], [7.74, 13.37, 9.76], [6.35, 11.24, 10.96], [9.14, 13.79, 12.12], [7.81, 11.61, 13.43], [9.13, 13.84, 14.78], [6.38, 11.41, 15.85], [7.78, 13.45, 17.12], [7.79, 10.89, 18.33], [9.19, 13.02, 19.55], [6.37, 10.46, 20.75], [7.78, 12.58, 21.98], [7.78, 10.02, 23.16], [9.19, 12.14, 24.41], [10.59, 7.45, 2.47], [9.18, 5.32, 3.72], [9.17, 7.86, 4.9], [7.76, 5.72, 6.13], [10.59, 8.27, 7.32], [9.17, 6.14, 8.54], [9.16, 8.68, 9.72], [7.76, 6.53, 10.99], [10.58, 9.12, 12.12], [9.18, 6.97, 13.44], [10.66, 9.16, 14.76], [7.77, 6.6, 15.91], [9.21, 8.74, 17.15], [9.21, 6.21, 18.33], [10.63, 8.33, 19.54], [7.78, 5.78, 20.75], [9.19, 7.9, 21.97], [9.19, 5.34, 23.15], [10.6, 7.46, 24.41], [12.0, 12.13, 2.47], [10.59, 10.0, 3.72], [10.59, 12.55, 4.9], [9.17, 10.41, 6.12], [12.0, 12.95, 7.33], [10.57, 10.82, 8.52], [10.56, 13.4, 9.71], [9.17, 11.23, 10.98], [11.98, 13.8, 12.11], [10.57, 11.72, 13.46], [11.99, 13.93, 14.8], [9.19, 11.31, 15.9], [10.62, 13.43, 17.14], [10.61, 10.88, 18.34], [12.02, 13.01, 19.56], [9.2, 10.46, 20.74], [10.6, 12.58, 21.98], [10.6, 10.03, 23.15], [12.01, 12.14, 24.41], [3.4, 5.26, 12.4]]}, "run_times": ["search for forms and paths on the learned potential PET-MAD, 46 runs (107 to 155 atoms): 1 to 4,724 s each on 8 vCPUs (AMD EPYC 9755).", "search for forms and paths on the learned potential PET-MAD, 2 runs (153 to 155 atoms): 4,176 to 4,968 s each on 16 vCPUs (AMD EPYC 9755, Intel Xeon 6975P-C).", "force constants on the learned potential PET-MAD, from which DFT's optimiser starts, 22 runs (153 to 155 atoms): 56 to 511 s each on 8 vCPUs (AMD EPYC 9755, AMD EPYC 9845).", "r²SCAN relaxations of forms, paths and saddles in the DFT code, 31 runs (153 to 155 atoms): 9 to 91 s each on one H100.", "r²SCAN single point, with a search for lower electronic states, in the DFT code, 23 runs (107 to 155 atoms): 13 to 25 s each on one H100.", "PBEsol stresses of the perfect crystal, for its lattice, in the DFT code (1 atoms): 4 s on 16 vCPUs (AMD EPYC).", "PBEsol single point, with a search for lower electronic states, in the DFT code, 15 runs (107 to 155 atoms): 11 to 29 s each on one H100.", "RPBE stresses of the perfect crystal, for its lattice, in the DFT code (1 atoms): 4 s on 16 vCPUs (AMD EPYC).", "RPBE single point, with a search for lower electronic states, in the DFT code, 15 runs (107 to 155 atoms): 11 to 21 s each on one H100.", "r²SCAN single point, with a search for lower electronic states, in the DFT code, 2 runs (108 to 154 atoms): 129 to 205 s each on 16 vCPUs (AMD EPYC 9755, Intel Xeon).", "PBEsol single point, with a search for lower electronic states, in the DFT code (154 atoms): 78 s on 16 vCPUs (AMD EPYC).", "RPBE single point, with a search for lower electronic states, in the DFT code (154 atoms): 84 s on 16 vCPUs (AMD EPYC).", "r²SCAN relaxations of forms, paths and saddles in the DFT code, 20 runs (107 to 109 atoms): 35 to 1,046 s each on 8 vCPUs (AMD EPYC 9755).", "PBEsol single point, with a search for lower electronic states, in the DFT code (108 atoms): 39 s on 8 vCPUs (AMD EPYC).", "RPBE single point, with a search for lower electronic states, in the DFT code (108 atoms): 50 s on 8 vCPUs (AMD EPYC)."]}